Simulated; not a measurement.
{"formula": "Ba8RhPd2Pt", "space_group": "Cmmm", "property": "electric field gradients and quadrupole couplings", "method": {"name": "r²SCAN", "program": "our DFT code", "known_error": "These runs use's own PAW data, which differ from the ground state's."}, "notes": ["The gradients are for atoms at rest. Vzz is the tensor's principal value of largest size. A coupling is the size of eQVzz/h, for the isotope's tabulated quadrupole moment Q (Stone, IAEA, INDC(NDS)-0833, 2021). A site's number counts its element's sites in the structure's order.", "Spin–orbit coupling is left out, which can move the gradients at and beside Pt. In our tests it moved some heavy elements' by next to nothing, and Bi's in Bi₂Se₃ by over half.", "At Ba1, Ba2, Ba3, Rh and Pd, a coarser mesh of k-points may change the gradient by up to a quarter, or by 0.04 × 10²¹ V/m² where it is small.", "We haven't compared a gradient at Pt with measurement, so the known error doesn't cover it."], "caution": "Some of these results are doubtful; see the notes after them.", "values": {"sites": {"Ba1": {"Vzz_1e21_V_per_m2": 4.51, "asymmetry": 0.62, "isotope": "137Ba", "quadrupole_coupling_size_MHz": 25.8, "highest_NQR_line_MHz": 13.7}, "Ba2": {"Vzz_1e21_V_per_m2": 4.29, "asymmetry": 0.9, "isotope": "137Ba", "quadrupole_coupling_size_MHz": 24.5, "highest_NQR_line_MHz": 13.8}, "Ba3": {"Vzz_1e21_V_per_m2": 4.99, "asymmetry": 0.66, "isotope": "137Ba", "quadrupole_coupling_size_MHz": 28.5, "highest_NQR_line_MHz": 15.2}, "Rh": {"Vzz_1e21_V_per_m2": -2.5, "asymmetry": 0.1}, "Pd": {"Vzz_1e21_V_per_m2": 2.24, "asymmetry": 0.47, "isotope": "105Pd", "quadrupole_coupling_size_MHz": 35.8, "highest_NQR_line_MHz": 10.3}, "Pt": {"Vzz_1e21_V_per_m2": -9.1, "asymmetry": 0.5, "Vzz_axis": "along b"}}}, "structure": {"cell": {"a": 10.562, "b": 10.66, "c": 9.287}, "sites": [["Ba", "4g", 0.2919, 0, 0], ["Ba", "4h", 0.298, 0, 0.5], ["Ba", "8n", 0, 0.1957, 0.2453], ["Rh", "2a", 0, 0, 0], ["Pd", "4l", 0, 0.5, 0.2486], ["Pt", "2d", 0, 0, 0.5]], "relaxed_in": "r²SCAN", "starting_structure": "a calculated one from the Alexandria database"}, "ground_state": {"method": "r²SCAN", "program": "our DFT code", "energy_above_hull_meV_per_atom": 8, "magnetic_order": "none"}, "notes_on_the_results": {"notes": ["By Löwdin's projections in our DFT code, Pt's d orbitals hold 9.21 electrons, and dxy + dx²−y² − (dxz + dyz)/2 − dz² is −0.02, with z along the axis of Vzz. These counts move charge from anions to cations, so they compare only between sites with like neighbours, and to about 0.03 electron. A positive imbalance makes Vzz more positive, but uneven p orbitals, which aren't counted, often outweigh it.", "The gradient at Pd and Pt is what is left of large parts that cancel. In our repeats of gradients over 0.3 × 10²¹ V/m² that passed our other checks, our DFT code's and VASP's sizes differed by over a quarter at 3 of 36 sites of Pd.", "Where the asymmetry is near 1, Vzz's sign and axis say little.", "The remaining notes are on the crystal's structure and ground state.", "The crystal's relaxation began in space group P2/m with 12 atoms in the primitive cell, and ended within 0.03 Å of the higher symmetry of space group Cmmm."]}, "run_times": {"this_property": ["Our DFT code, r²SCAN single point with electric field gradients (12 atoms, 360 k-points): 2.2 min on 4 vCPUs (Intel Xeon).", "Our DFT code, r²SCAN single point with electric field gradients on a coarser k-mesh as a check (12 atoms, 200 k-points): 58 s on 4 vCPUs (Intel Xeon).", "Our DFT code, r²SCAN single point (12 atoms, 200 k-points): 30 s on 16 vCPUs (AMD EPYC).", "Together these used 21 vCPU-minutes."]}}